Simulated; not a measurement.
{"subject": "A step of wet etching: the Ge–Ge bond of Ge(GeH₃)₂(OH)–GeH₃, attacked in water by H₂O₂ with HF, as an oxidant, with 3 further water molecules", "context": "The cluster is a free molecule that stands for one site of germanium, with no lattice to hold it. The etchant is met in mixtures of HF and H₂O₂. Clusters and etchants are crossed systematically, so this needn't be a workable etch, and one step's rate isn't a film's etch rate.", "cluster_smiles": "[OH][Ge:1]([GeH3])([GeH3])[GeH3:2]", "etchant_smiles": "[OH:3][OH:4].F", "numbered_atoms": "1 is the centre, 2 leaves it, and 3 or an atom like it attacks, and parts from 4. Protons on N, O, S and halogens are free to move, so the names are of the starting forms.", "total_charge": 0, "method": {"search": "A learned potential (OrbMol-v2), with a correction for the solvent that we fitted to DFT, searched at random for the complexes, intermediates and saddles, with protons passing directly or by way of the other molecules. It kept only paths on which the named etchant breaks the named bond, though a water may bind the centre too, and which leave the cluster's other bonds whole. So an attack by another of the molecules, on another bond or on a capping group may be faster. Most of that search ran on a quicker network that we taught to copy the potential, which then refined the lowest. A further search sought only a 1,2-shift, in which the oxidant's O binds one end of the bond, and the other end moves on to it as the oxidant splits. All structures are closed shells, so no path by way of radicals, or of the solid's own electrons and holes, was searched.", "structures_and_vibrations": "B3LYP-D4 in PySCF, in a C-PCM continuum of water with SMD's radii (but at least 2 Å for metals), then converged the lowest candidates, followed each saddle downhill to both its ends by relaxations in short steps, and gave the vibrations, by differences of its forces. Its basis is def2-SVP on H to F, and def2-TZVP on heavier atoms without the main groups' f functions, with diffuse functions on N, chalcogens and halogens. Every structure, vibration and energy here is from DFT or beyond. ", "energies": "Final energies are single points by PySCF, in the def2-TZVPD basis with density fitting, in SMD's continuum of water at 25 °C, with SMD18's radii for Br and I and at least 2 Å for each metal. Elements past Kr have def2's scalar-relativistic core potentials, and there is no other relativity, no spin–orbit coupling and no counterpoise correction. The second continuum is C-PCM, with 1.2 times the van der Waals radii (1.32 Å for H, and at least 2.4 Å for metals) and no surface tensions. The values in a vacuum are on the same structures. There most ions with two or more negative charges don't bind their last electrons, which only the basis holds in. CCSD(T) is a composite estimate of its basis limit in a vacuum, with ωB97M-V's solvation energy added: Hartree–Fock in quadruple zeta, MP2's correlation extrapolated from triple and quadruple zeta (both by PySCF), and Psi4's DLPNO-CCSD(T) less its local MP2 in triple zeta, with its normal cut-offs, but for a tight one on pairs and looser ones on triples. The bases are jun-cc-pV(n+d)Z for H, B to F and Al to Cl, cc-pwCVnZ for the d block, and aug-cc-pwCVnZ less its highest diffuse shell for the heavier p block, with core potentials from Cu on. The d block's outer cores and the heavier p block's d shells are correlated, and other cores are frozen. On 14 small reactions of ours, the local approximation was 0.014 eV (0.6% of their mean size) from canonical CCSD(T) on average, and at most 0.04 eV (3%), and bound every complex a little too weakly.", "charges_and_bond_orders": "Charges, Wiberg's bond orders (both in intrinsic atomic orbitals) and frontier levels are ωB97M-V's in SMD. Atoms are numbered by their lines in that point's own structure, and angles are in degrees.", "free_energies": "A free energy adds to each method's energy the zero-point and thermal terms of a rigid rotor and harmonic oscillator, with Grimme's free-rotor entropy for soft modes, at 1 mol/L. Each state is the lowest arrangement that was found for it, with no symmetry number or entropy of conformers, so values are for one bond. Changes of conformer and of hydrogen bonds, the moves of protons away from an intermediate's centre or within the reactants' and products' complexes, and a metal's uptake of water are all taken to be fast.", "barriers_and_rates": "The barrier is the largest rise in free energy along the path, from the separate reactants, their complex, or any intermediate that is reached before that rise's top. B3LYP-D4, with estimated thermal terms, judges which minima off the path are so reached. But where such a minimum seemed deep enough to raise the barrier, and its way in lay within about 30 kJ/mol of that top, ωB97M-V at 25 °C settles it for all methods. Every method's barrier is along the path that is lowest by ωB97M-V, which needn't be its own lowest. Rates are Eyring's, with no tunnelling or recrossing. The continuum is that of pure water at 25 °C at every temperature, which is a rough stand-in for a hot or concentrated bath, and its own entropy is counted in the energy. Bringing molecules together costs a gas's entropy here, so a barrier from the separate reactants probably grows too fast with temperature, by roughly 15 kJ/mol in 100 K, and these rates give no reliable activation energy."}, "known_errors": "These calculations missed their check against measurements, in every method. On 31 measured rates of molecules in water, ωB97M-V's barriers are 13 kJ/mol (17%) off on average, which is over a hundredfold in rate. It orders 49 of 53 clearly different pairs of molecules' rates rightly, but its differences are about as far off as the measured ones are large. Against 19 etch rates of Si, Ge and their compounds, each taken as one site's barrier, it's 27 kJ/mol (30%) off, and orders only 16 of 21 clear pairs rightly, so it doesn't predict selectivities. Its 22 activation energies are 30 kJ/mol (51%) too low on average. No molecule tested an oxidation, fluoride's attack on Si, or any bond of Si or Ge but Si–O, and nothing tested HfO₂, ZrO₂, a low-k film or any III–V compound but AlN. For bonds of Ge, ωB97M-V rightly makes SiGe slower than Si in TMAH, but with a barrier 40 kJ/mol (46%) too high. That of Ge in H₂O₂ is 57 (83%) too high, which wrongly makes it slower than Si there, though it really etches far faster. In our oxidations by peroxides, ωB97M-V is on average 14 kJ/mol (about 12% of the barrier) above CCSD(T) at 100 highest saddles whose O–O is over 1.7 Å, by up to 49, but on average level with it at 292 shorter ones. So a barrier with a long O–O is probably too high, and its choice between two mechanisms with unlike O–O lengths is unreliable. The products' complex is the lowest oxidised form that was found, which may lie further steps beyond the last saddle. In our own tests, three new searches in place of the one, with an earlier and less thorough way of following them up, moved 102 barriers by 4 kJ/mol (6%) on average, 13 of them by over 10, and by at most 26. Converging and vibrating the structures again in a triple-zeta basis on every atom moved 21 smaller cases' barriers by 1.2 kJ/mol (1.4%) on average, and by at most 4. The forces leave out the grid's response. Adding it, on a finer grid, moved 34 structures' free energies by 0.3 kJ/mol on average (0.4% of a typical barrier), and by at most 3.", "separate_reactants": {"about": "The zero of every level is the cluster alone at 1 mol/L, and the etchant together with its waters at 1 mol/L, each in the continuum. That leaves out the coming together of HF and H₂O₂ from a dilute bath, whose free energy is +10 kJ/mol by ωB97M-V at 1 mol/L, from three waters round each.", "cluster": {"centre": "Ge2", "centre's_charge": 0.46, "centre's_neighbours": [{"atoms": "Ge2–Ge5", "group": "GeH₃, which leaves", "length_ang": 2.448, "bond_order": 0.95, "charge": 0.26}, {"atoms": "Ge2–O1", "group": "OH", "length_ang": 1.853, "bond_order": 0.73, "charge": -0.89, "hydrogen_bonds_accepted": 0, "angle_from_the_leaving_atom": 108}, {"atoms": "Ge2–Ge3", "group": "GeH₃", "length_ang": 2.44, "bond_order": 0.97, "charge": 0.28, "angle_from_the_leaving_atom": 113}, {"atoms": "Ge2–Ge4", "group": "GeH₃", "length_ang": 2.448, "bond_order": 0.95, "charge": 0.26, "angle_from_the_leaving_atom": 112}], "highest_filled_eV": -8.948, "lowest_empty_eV": 0.971}, "etchant_with_its_waters": {"molecules": "H₂O₂ + HF + 3 H₂O", "highest_filled_eV": -10.851}}, "mechanism": "oxidation in several steps", "lowest_path_found": [{"point": "the reactants' complex", "molecules": "Ge₄H₁₀O + H₂O₂ + HF + 3 H₂O", "free_energy_at_25_C_kJ_per_mol": {"ωB97M-V": 13.6, "PBE0-D3(BJ)": 8.3, "r²SCAN-D4": 9.9, "LC-ωPBE-D3(BJ)": 10.8, "ωB97M-V in C-PCM": 19.6}, "energy_without_thermal_terms_by_ωB97M-V_kJ_per_mol": -39.2, "centre": "Ge2", "centre's_charge": 0.42, "centre's_neighbours": [{"atoms": "Ge2–Ge5", "group": "GeH₃, which leaves", "length_ang": 2.441, "bond_order": 0.97, "charge": 0.29}, {"atoms": "Ge2–O1", "group": "OH", "length_ang": 1.885, "bond_order": 0.65, "charge": -0.74, "hydrogen_bonds_accepted": 2, "angle_from_the_leaving_atom": 101}, {"atoms": "Ge2–Ge3", "group": "GeH₃", "length_ang": 2.444, "bond_order": 0.96, "charge": 0.29, "angle_from_the_leaving_atom": 115}, {"atoms": "Ge2–Ge4", "group": "GeH₃", "length_ang": 2.442, "bond_order": 0.97, "charge": 0.29, "angle_from_the_leaving_atom": 115}]}, {"point": "held point 1", "what": "No lower saddle was found for this part, in which Ge2–O6 forms and H22 moves from O6 to F8. In its place this is the structure relaxed with Ge2–O6 held apart, from which DFT falls to the bonded side when it's let go.", "force_left_on_that_bond_eV_per_ang": 0.11, "free_energy_at_25_C_kJ_per_mol": {"ωB97M-V": 50.0, "PBE0-D3(BJ)": 51.8, "r²SCAN-D4": 56.3, "LC-ωPBE-D3(BJ)": 43.4, "ωB97M-V in C-PCM": 88.9}, "energy_without_thermal_terms_by_ωB97M-V_kJ_per_mol": 3.5, "centre": "Ge2", "centre's_charge": 0.38, "centre's_neighbours": [{"atoms": "Ge2–Ge5", "group": "GeH₃, which leaves", "length_ang": 2.445, "bond_order": 0.97, "charge": 0.29}, {"atoms": "Ge2–O1", "group": "OH₂", "length_ang": 1.963, "bond_order": 0.56, "charge": -0.67, "hydrogen_bonds_accepted": 0, "angle_from_the_leaving_atom": 101}, {"atoms": "Ge2–Ge3", "group": "GeH₃", "length_ang": 2.447, "bond_order": 0.97, "charge": 0.31, "angle_from_the_leaving_atom": 115}, {"atoms": "Ge2–Ge4", "group": "GeH₃", "length_ang": 2.442, "bond_order": 0.97, "charge": 0.31, "angle_from_the_leaving_atom": 118}, {"atoms": "Ge2–O6", "group": "OH(O)", "length_ang": 3.456, "bond_order": 0, "charge": -0.48, "hydrogen_bonds_accepted": 0, "angle_from_the_leaving_atom": 84}]}, {"point": "intermediate 1", "what": "an adduct", "molecules": "Ge₄H₁₂O₃ + HF + 3 H₂O", "free_energy_at_25_C_kJ_per_mol": {"ωB97M-V": 21.3, "PBE0-D3(BJ)": 29.8, "r²SCAN-D4": 29.7, "LC-ωPBE-D3(BJ)": 23.6, "ωB97M-V in C-PCM": 37.3}, "energy_without_thermal_terms_by_ωB97M-V_kJ_per_mol": -26.6, "centre": "Ge2", "centre's_charge": 0.39, "centre's_neighbours": [{"atoms": "Ge2–Ge5", "group": "GeH₃, which leaves", "length_ang": 2.443, "bond_order": 0.96, "charge": 0.3}, {"atoms": "Ge2–O1", "group": "OH₂", "length_ang": 2.488, "bond_order": 0.18, "charge": -0.77, "hydrogen_bonds_accepted": 0, "angle_from_the_leaving_atom": 86}, {"atoms": "Ge2–Ge3", "group": "GeH₃", "length_ang": 2.442, "bond_order": 0.97, "charge": 0.29, "angle_from_the_leaving_atom": 120}, {"atoms": "Ge2–Ge4", "group": "GeH₃", "length_ang": 2.445, "bond_order": 0.96, "charge": 0.29, "angle_from_the_leaving_atom": 119}, {"atoms": "Ge2–O6", "group": "O(O)", "length_ang": 2.007, "bond_order": 0.48, "charge": -0.44, "hydrogen_bonds_accepted": 2, "angle_from_the_leaving_atom": 97}], "imaginary_modes_counted_as_real_per_cm": ["48i"]}, {"point": "saddle 1", "what": "Between the two ends of its descents, Ge5–O7 forms, Ge2–Ge5 breaks, O6–O7 breaks and H30 moves from O1 to F8.", "unstable_mode_per_cm": "509i", "that_mode_mostly_changes": ["O6–O7", "Ge5–O7"], "free_energy_at_25_C_kJ_per_mol": {"ωB97M-V": 137.1, "PBE0-D3(BJ)": 128.3, "r²SCAN-D4": 98.8, "LC-ωPBE-D3(BJ)": 157.0, "ωB97M-V in C-PCM": 148.8}, "energy_without_thermal_terms_by_ωB97M-V_kJ_per_mol": 95.6, "centre": "Ge2", "centre's_charge": 0.52, "centre's_neighbours": [{"atoms": "Ge2–Ge5", "group": "GeH₃(O), which leaves", "length_ang": 2.553, "bond_order": 0.72, "charge": 0.34}, {"atoms": "Ge2–O1", "group": "OH₂", "length_ang": 2.2, "bond_order": 0.31, "charge": -0.75, "hydrogen_bonds_accepted": 0, "angle_from_the_leaving_atom": 88}, {"atoms": "Ge2–Ge3", "group": "GeH₃", "length_ang": 2.442, "bond_order": 0.95, "charge": 0.28, "angle_from_the_leaving_atom": 118}, {"atoms": "Ge2–Ge4", "group": "GeH₃", "length_ang": 2.444, "bond_order": 0.95, "charge": 0.29, "angle_from_the_leaving_atom": 118}, {"atoms": "Ge2–O7", "group": "O(Ge)(O)", "length_ang": 1.931, "bond_order": 0.57, "charge": -0.52, "hydrogen_bonds_accepted": 0, "angle_from_the_leaving_atom": 66}], "other_changing_bonds": [{"atoms": "O1–H30", "length_ang": 1.059, "bond_order": 0.6}, {"atoms": "Ge5–O7", "length_ang": 2.483, "bond_order": 0.21}, {"atoms": "O6–O7", "length_ang": 1.698, "bond_order": 0.68}, {"atoms": "F8–H30", "length_ang": 1.361, "bond_order": 0.24}], "other_imaginary_modes_counted_as_real_per_cm": ["32i"]}, {"point": "the products' complex", "molecules": "Ge₄H₁₀O₂ + HF + 4 H₂O", "free_energy_at_25_C_kJ_per_mol": {"ωB97M-V": -360.6, "PBE0-D3(BJ)": -350.3, "r²SCAN-D4": -359.8, "LC-ωPBE-D3(BJ)": -361.9, "ωB97M-V in C-PCM": -351.1}, "energy_without_thermal_terms_by_ωB97M-V_kJ_per_mol": -419.1, "centre": "Ge2", "centre's_charge": 0.9, "centre's_neighbours": [{"atoms": "Ge2–Ge5", "group": "GeH₃(O), which leaves", "length_ang": 3.262, "bond_order": 0, "charge": 0.8}, {"atoms": "Ge2–O1", "group": "OH", "length_ang": 1.818, "bond_order": 0.77, "charge": -0.84, "hydrogen_bonds_accepted": 1}, {"atoms": "Ge2–Ge3", "group": "GeH₃", "length_ang": 2.448, "bond_order": 0.93, "charge": 0.27}, {"atoms": "Ge2–Ge4", "group": "GeH₃", "length_ang": 2.442, "bond_order": 0.94, "charge": 0.27}, {"atoms": "Ge2–O7", "group": "O(Ge)", "length_ang": 1.845, "bond_order": 0.68, "charge": -0.89, "hydrogen_bonds_accepted": 2}]}], "barrier": {"at_25_C_kJ_per_mol": {"ωB97M-V": 137.1, "PBE0-D3(BJ)": 128.3, "r²SCAN-D4": 98.8, "LC-ωPBE-D3(BJ)": 157.0, "ωB97M-V in C-PCM": 148.8}, "range_over_the_methods_kJ_per_mol": 58.2, "that_range_as_percent_of_ωB97M-V's_barrier": 42, "by_ωB97M-V_it_runs": "from the separate reactants to saddle 1", "its_parts_by_ωB97M-V_kJ_per_mol": {"energy_in_a_vacuum": 173.3, "the_continuum": -77.7, "zero_point_energy": -5.5, "thermal_enthalpy": 6.6, "minus_T_times_entropy": 40.4}, "the_same_rise_by_the_structures'_B3LYP-D4_kJ_per_mol": 112.6}, "rates": [{"celsius": 25, "barrier_by_ωB97M-V_kJ_per_mol": 137.1, "log10_of_the_rate_per_second_with_1_mol_per_L_of_etchant_with_its_parts_together": {"ωB97M-V": -11.2, "PBE0-D3(BJ)": -9.7, "r²SCAN-D4": -4.5, "LC-ωPBE-D3(BJ)": -14.7, "ωB97M-V in C-PCM": -13.3}}, {"celsius": 80, "barrier_by_ωB97M-V_kJ_per_mol": 145.8, "log10_of_the_rate_per_second_with_1_mol_per_L_of_etchant_with_its_parts_together": {"ωB97M-V": -8.7, "PBE0-D3(BJ)": -7.4, "r²SCAN-D4": -3.0, "LC-ωPBE-D3(BJ)": -11.6, "ωB97M-V in C-PCM": -10.4}}], "another_path": {"mechanism": "oxidation in one step", "points": ["the reactants' complex", {"point": "saddle 2", "what": "Between the two ends of its descents, Ge2–O7 forms, Ge5–O7 forms, Ge2–Ge5 breaks, O6–O7 breaks and H24 moves from F8 to O6.", "unstable_mode_per_cm": "692i", "that_mode_mostly_changes": ["O6–H24", "F8–H24", "O6–O7"], "free_energy_at_25_C_kJ_per_mol": {"ωB97M-V": 146.6, "PBE0-D3(BJ)": 122.1, "r²SCAN-D4": 80.5, "LC-ωPBE-D3(BJ)": 171.6, "ωB97M-V in C-PCM": 153.1}, "energy_without_thermal_terms_by_ωB97M-V_kJ_per_mol": 95.5, "centre": "Ge2", "centre's_charge": 0.53, "centre's_neighbours": [{"atoms": "Ge2–Ge5", "group": "GeH₃(O), which leaves", "length_ang": 2.603, "bond_order": 0.69, "charge": 0.35}, {"atoms": "Ge2–O1", "group": "OH", "length_ang": 1.838, "bond_order": 0.73, "charge": -0.85, "hydrogen_bonds_accepted": 1, "angle_from_the_leaving_atom": 117}, {"atoms": "Ge2–Ge3", "group": "GeH₃", "length_ang": 2.442, "bond_order": 0.96, "charge": 0.28, "angle_from_the_leaving_atom": 122}, {"atoms": "Ge2–Ge4", "group": "GeH₃", "length_ang": 2.478, "bond_order": 0.89, "charge": 0.25, "angle_from_the_leaving_atom": 94}, {"atoms": "Ge2–O7", "group": "OH(Ge)(O)", "length_ang": 2.364, "bond_order": 0.23, "charge": -0.41, "hydrogen_bonds_accepted": 0, "angle_from_the_leaving_atom": 59}], "other_changing_bonds": [{"atoms": "Ge5–O7", "length_ang": 2.44, "bond_order": 0.21}, {"atoms": "O6–O7", "length_ang": 1.744, "bond_order": 0.68}, {"atoms": "O6–H24", "length_ang": 1.235, "bond_order": 0.39}, {"atoms": "F8–H24", "length_ang": 1.118, "bond_order": 0.43}]}, "the products' complex"], "barrier_at_25_C_kJ_per_mol": {"ωB97M-V": 146.6, "PBE0-D3(BJ)": 122.1, "r²SCAN-D4": 80.5, "LC-ωPBE-D3(BJ)": 171.6, "ωB97M-V in C-PCM": 153.1}}, "net_reaction": {"about": "That bond's reaction with the neutral reagent, between separate molecules in the continuum with no explicit water, each at 1 mol/L but for water, which is pure. The path's own products may differ from these, as by taking up water. Against eight measured equilibria, ωB97M-V's net reactions are 28 kJ/mol (109%) too favourable for the four in which HF replaces a borate's OH, and 6 (47%) off on average for the rest.", "smiles": "OO + [OH][Ge]([GeH3])([GeH3])[GeH3] >> O + [OH][Ge]([GeH3])([GeH3])[O][GeH3]", "free_energy_at_25_C_kJ_per_mol": {"ωB97M-V": -363.9, "PBE0-D3(BJ)": -346.2, "r²SCAN-D4": -357.1, "LC-ωPBE-D3(BJ)": -361.5, "CCSD(T)": -368.8, "ωB97M-V in C-PCM": -358.4}, "energy_without_thermal_terms_by_ωB97M-V_kJ_per_mol": -378.0}, "other_saddles_or_held_points": {"about": "These are the structures' own B3LYP-D4 energies, with no thermal terms, above the reactants' complex. None is on the paths above.", "list": [{"between": ["the products' complex", "a side reaction's product"], "is_a_saddle": true, "energy_kJ_per_mol": 122.0, "changing_bonds_ang": ["O–Ge 2.21", "O–H 1.06", "Ge–Ge 2.54", "Ge–O 1.94", "Ge–O 2.62", "O–O 1.70", "O–H 1.05", "F–H 1.36", "O–H 1.47"]}, {"between": ["the reactants' complex", "the products' complex"], "is_a_saddle": true, "energy_kJ_per_mol": 127.3, "changing_bonds_ang": ["Ge–Ge 2.54", "Ge–O 2.57", "Ge–O 2.16", "O–O 1.61", "O–H 1.20", "F–H 1.15"]}]}, "starts_in_the_search": 16792, "series": ["Ge–GeH₃, with OH or GeH₃ on the centre, in which what changes is the number of GeH₃ groups on the centre", "Ge(OH)–GeH₃, with SiH₃ or GeH₃ on the centre, in which what changes is the number of GeH₃ groups on the centre", "M(OH) with three M′H₃ groups, one of which leaves, in which what changes is the elements M and M′", "Ge(GeH₃)₂(OH)–GeH₃ with each etchant"], "structures_ang": {"the separate cluster": ["O 1.808 0.984 -0.810", "Ge 0.306 0.133 -0.140", "Ge 0.783 -2.222 -0.567", "Ge 0.159 0.662 2.246", "Ge -1.631 0.958 -1.389", "H 1.740 1.945 -0.694", "H 2.061 -2.662 0.175", "H -0.398 -3.080 -0.070", "H 0.976 -2.472 -2.077", "H 1.419 0.174 2.992", "H 0.029 2.186 2.452", "H -1.077 -0.023 2.864", "H -1.779 2.484 -1.209", "H -2.918 0.277 -0.878", "H -1.479 0.656 -2.895"], "the reactants' complex": ["O -0.078 -0.103 0.196", "Ge -1.188 -1.253 -0.806", "Ge -2.575 -2.394 0.850", "Ge 0.398 -2.684 -1.990", "Ge -2.362 0.359 -2.213", "O 0.406 3.719 1.064", "O 1.713 3.167 0.813", "F -1.009 1.516 1.659", "O 1.303 1.689 -1.358", "O 1.911 -1.144 1.582", "O 2.411 1.275 2.715", "H 0.658 -0.573 0.692", "H -3.378 -1.360 1.665", "H -3.555 -3.348 0.141", "H -1.684 -3.208 1.810", "H 1.324 -1.821 -2.870", "H -0.369 -3.678 -2.883", "H 1.254 -3.471 -0.978", "H -1.342 1.174 -3.033", "H -3.186 1.322 -1.336", "H -3.310 -0.382 -3.175", "H -0.122 2.930 1.346", "H 1.595 2.688 -0.062", "H -0.617 0.775 1.009", "H 0.789 0.996 -0.877", "H 0.677 2.055 -2.003", "H 2.197 -0.294 2.008", "H 2.644 -1.401 1.002", "H 3.320 1.480 2.981", "H 2.174 1.968 2.053"], "held point 1": ["O -1.972 0.158 1.196", "Ge -0.171 -0.311 0.573", "Ge 0.974 -0.548 2.722", "Ge -0.698 -2.352 -0.661", "Ge 0.412 1.698 -0.694", "O 3.037 -1.330 -0.210", "O 3.837 -0.221 0.250", "F 2.854 -0.953 -2.636", "O 0.588 -0.700 -3.828", "O -1.847 2.353 2.571", "O -3.527 0.356 -0.876", "H -2.615 0.278 0.418", "H 1.708 -1.898 2.784", "H -0.080 -0.478 3.843", "H 1.986 0.600 2.895", "H -1.350 -3.356 0.309", "H -1.684 -2.025 -1.798", "H 0.593 -2.950 -1.239", "H -0.378 1.741 -2.016", "H 1.921 1.728 -0.987", "H 0.035 2.925 0.161", "H 2.965 -1.162 -1.228", "H 3.167 0.445 0.490", "H -1.967 1.014 1.744", "H 1.459 -0.784 -3.340", "H 0.017 -0.196 -3.231", "H -1.521 2.182 3.470", "H -1.153 2.891 2.152", "H -3.403 1.204 -1.333", "H -3.188 -0.310 -1.498"], "intermediate 1": ["O -2.085 0.427 0.556", "Ge 0.255 -0.189 -0.022", "Ge 0.396 -0.494 2.396", "Ge -0.787 -1.969 -1.335", "Ge 0.432 2.047 -0.991", "O 2.111 -0.810 -0.468", "O 3.097 0.096 0.081", "F 2.713 -1.052 -2.827", "O 2.518 -3.257 0.822", "O -1.900 2.834 1.922", "O -3.419 0.794 -1.845", "H -2.065 1.295 1.022", "H 0.024 0.806 3.136", "H 1.831 -0.899 2.793", "H -0.575 -1.608 2.833", "H 0.252 -3.050 -1.687", "H -1.927 -2.609 -0.520", "H -1.370 -1.399 -2.644", "H -0.856 2.392 -1.763", "H 1.627 2.097 -1.964", "H 0.641 3.108 0.109", "H 2.460 -0.945 -1.866", "H 3.284 -0.302 0.952", "H -2.590 0.583 -0.276", "H 2.376 -2.416 0.334", "H 2.336 -3.024 1.745", "H -1.410 2.585 2.722", "H -1.267 3.368 1.415", "H -2.970 1.554 -2.250", "H -3.132 0.038 -2.381"], "saddle 1": ["O 2.111 1.887 -0.897", "Ge 0.459 0.538 -0.356", "Ge 1.214 0.495 1.966", "Ge 1.054 -1.153 -2.018", "Ge -1.167 2.382 -1.046", "O -1.842 -1.387 0.596", "O -1.403 0.106 -0.083", "F 4.250 0.778 -0.671", "O -2.357 -0.589 3.019", "O 4.030 -1.519 0.518", "O -4.054 -1.785 -0.718", "H 2.034 2.186 -1.817", "H 2.612 1.111 2.135", "H 0.199 1.297 2.810", "H 1.223 -0.960 2.473", "H 1.562 -2.429 -1.315", "H 2.150 -0.634 -2.967", "H -0.208 -1.506 -2.830", "H -0.210 3.386 -1.733", "H -2.242 1.974 -2.066", "H -1.806 3.063 0.175", "H -2.083 -1.083 1.535", "H -2.710 -1.550 0.095", "H -4.312 -0.981 -1.198", "H -3.206 -0.122 3.085", "H -1.690 0.077 3.256", "H 4.094 -0.640 0.050", "H 3.184 -1.891 0.227", "H -3.938 -2.459 -1.409", "H 3.051 1.407 -0.814"], "the products' complex": ["O 0.375 1.686 -0.524", "Ge 0.873 0.594 0.842", "Ge 0.023 1.471 2.963", "Ge 3.232 0.110 0.430", "Ge -0.024 -2.473 1.496", "O 1.053 0.787 -2.972", "O -0.077 -0.947 0.483", "F -2.421 -1.407 -2.680", "O -2.263 2.333 -0.256", "O -0.094 -1.513 -2.164", "O -2.735 -0.344 -0.103", "H 0.366 -0.724 -2.562", "H 0.592 0.638 4.125", "H -1.514 1.377 2.963", "H 0.459 2.939 3.120", "H 3.344 -0.734 -0.853", "H 4.005 1.430 0.255", "H 3.815 -0.673 1.619", "H -0.704 -2.148 2.835", "H -0.805 -3.493 0.660", "H 1.455 -2.849 1.675", "H 0.840 1.196 -2.091", "H -0.049 -1.345 -1.184", "H 2.021 0.741 -3.003", "H -2.551 1.383 -0.235", "H -0.568 1.984 -0.448", "H -1.389 -1.455 -2.479", "H -2.650 2.699 -1.065", "H -2.801 -0.703 -1.010", "H -1.810 -0.561 0.161"], "saddle 2": ["O -0.775 -1.099 -1.303", "Ge 0.677 -0.932 -0.189", "Ge 0.083 -2.050 1.900", "Ge 2.423 -2.180 -1.428", "Ge 1.965 1.329 -0.247", "O -1.972 1.780 0.595", "O -0.379 1.102 0.392", "F -2.060 2.815 -1.517", "O -3.030 -0.628 0.105", "O -0.840 0.992 -3.080", "O 0.071 1.342 3.003", "H -0.784 -0.379 -1.985", "H 1.206 -1.826 2.930", "H -0.063 -3.563 1.639", "H -1.243 -1.500 2.458", "H 1.862 -3.560 -1.833", "H 3.664 -2.374 -0.534", "H 2.834 -1.408 -2.699", "H 1.984 2.347 0.903", "H 1.624 1.990 -1.591", "H 3.376 0.688 -0.323", "H -2.454 0.907 0.484", "H -0.181 1.180 1.381", "H -2.031 2.334 -0.507", "H -2.230 -0.881 -0.432", "H -2.978 -1.180 0.900", "H 0.078 1.289 -3.175", "H -1.274 1.699 -2.545", "H -0.519 0.736 3.480", "H 0.965 1.030 3.219"]}, "run_times": ["search by a learned potential (OrbMol-v2) plus a model of solvation, 4 runs (30 atoms): 349 to 945 s each on 32 vCPUs (AMD EPYC, Intel Xeon).", "convergence of saddles, with the descents to their ends, by B3LYP-D4 in C-PCM water, in PySCF, 5 runs (30 atoms): 1,149 to 3,579 s each on 16 vCPUs (AMD EPYC, Intel Xeon).", "relaxation of the lowest candidates by B3LYP-D4 in C-PCM water, in PySCF, 3 runs (30 atoms): 757 to 1,955 s each on 16 vCPUs (AMD EPYC).", "vibrations by B3LYP-D4 in C-PCM water, in PySCF, 7 runs (30 atoms): 849 to 1,698 s each on 32 vCPUs (AMD EPYC, Intel Xeon).", "def2-TZVPD single points in PySCF, in four functionals in SMD water, and in ωB97M-V also in C-PCM and a vacuum, 7 runs (30 atoms): 1,006 to 1,318 s each on 8 vCPUs (AMD EPYC, Intel Xeon).", "search by a learned potential (OrbMol-v2) plus a model of solvation, 4 runs (15 to 16 atoms): 31 to 381 s each on 16 vCPUs (AMD EPYC, Intel Xeon).", "relaxation of the lowest candidates by B3LYP-D4 in C-PCM water, in PySCF, 2 runs (15 to 16 atoms): 80 to 295 s each on 8 vCPUs (AMD EPYC).", "vibrations by B3LYP-D4 in C-PCM water, in PySCF, 2 runs (15 to 16 atoms): 257 to 342 s each on 16 vCPUs (AMD EPYC).", "relaxation of the lowest candidates by B3LYP-D4 in C-PCM water, in PySCF, 4 runs (3 to 15 atoms): 17 to 161 s each on 4 vCPUs (AMD EPYC).", "vibrations by B3LYP-D4 in C-PCM water, in PySCF, 4 runs (3 to 15 atoms): 7 to 336 s each on 4 vCPUs (AMD EPYC).", "def2-TZVPD single points in PySCF, in four functionals in SMD water, and in ωB97M-V also in C-PCM and a vacuum, 6 runs (3 to 16 atoms): 18 to 403 s each on 4 vCPUs (AMD EPYC).", "search by a learned potential (OrbMol-v2) plus a model of solvation, 2 runs (3 to 4 atoms): 10 to 60 s each on 4 vCPUs (AMD EPYC)."]}